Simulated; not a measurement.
{"formula": "Zr2V2GeSi", "space_group": "P4mm", "property": "Bader charges", "method": {"name": "r²SCAN, with Bader's analysis of the density", "program": "our DFT code", "known_error": "In our tests on over 100 crystals, our DFT code's and VASP's mean charges of an element differed by 0.01 e in the median, and by about 0.3 e at most, in perchlorates, where our DFT code's match a calculation with all the electrons."}, "notes": ["A Bader charge is not an oxidation state: in a salt it's usually smaller, and in an alloy it also counts how the atoms share the space.", "Our own script averages the atoms' charges, and gives any maximum of the density on a bond between two like atoms of a non-metal or metalloid to those atoms.", "Electrons between the atoms, as in an electride, count as an atom's unless the density has a maximum there."], "caution": "The crystal's structure or ground state is in some doubt; see the notes after the results.", "values": {"mean_charges_e": {"Zr": 1.3, "V": 0.54, "Ge": -1.81, "Si": -1.87}, "mean_basin_volumes_Å3": {"Zr": 15.5, "V": 12.4, "Ge": 22.2, "Si": 21.7}}, "structure": {"cell": {"a": 3.702, "c": 7.288}, "sites": [["Zr", "1a", 0, 0, 0], ["Zr", "1b", 0.5, 0.5, 0.2794], ["V", "2c", 0.5, 0, 0.6468], ["Ge", "1a", 0, 0, 0.3957], ["Si", "1b", 0.5, 0.5, 0.889]], "relaxed_in": "r²SCAN", "starting_structure": "a calculated one from the Open Quantum Materials Database"}, "ground_state": {"method": "r²SCAN", "program": "our DFT code", "energy_above_hull_meV_per_atom": 0, "magnetic_order": "antiferromagnetic", "kind_of_order_is_decided_in_this_method": false}, "notes_on_the_results": {"notes": ["The remaining notes are on the crystal's structure and ground state.", "The magnetic order is undecided, since the lowest states are too close to rank with confidence. Only some starts reach its moments, and DFT often gives such a metal moments that the real one lacks, so this one's may not be real."]}, "run_times": {"this_property": ["Our DFT code, r²SCAN single point with Bader charges (12 atoms, 484 k-points, spin-polarised): 41 s on 16 vCPUs (AMD EPYC)."]}}